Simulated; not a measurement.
{"formula": "Cu2GaAl3", "space_group": "P-4m2", "property": "relaxed structure and formation energy", "method": {"name": "r²SCAN", "program": "dft", "known_error": "On alloys and other crystals with few anions or none in our tests, it missed measured formation enthalpies by 0.05 eV per atom and volumes by 1.5% on average. Its competing phases and elements may have used any of our builds. Put on one zero, their energies agreed within 0.13 meV per atom in nine of ten, but about one magnetic run in fifty ended in another state."}, "notes": ["A learned potential took the relaxation's first steps, and DFT finished it. No distortion of lower symmetry was looked for, except any that an order of spins or orbitals brings, so the crystal may be unstable against one.", "The hull is built from a list of measured and predicted phases of these elements, in the same method. Most of those were relaxed by a learned potential and then loosely by DFT, which in a few left the potential's cell as it was.", "In our tests the cohesive energies of 22 transition metals missed by 0.4 eV per atom on average, and a compound carries its elements' errors in proportion.", "The states at the Fermi level are averaged over about 0.1 eV.", "A label such as Al1 counts that element's sites, in the structure's order.", "The formation energy is relative to fcc Cu, α-Ga and fcc Al.", "Our list of phases has no other structure of this formula, so none was compared."], "structure": {"cell": {"a": 4.05, "c": 5.732}, "sites": [["Cu", "2g", 0, 0.5, 0.2515], ["Ga", "1a", 0, 0, 0], ["Al", "1b", 0.5, 0.5, 0], ["Al", "1c", 0.5, 0.5, 0.5], ["Al", "1d", 0, 0, 0.5]], "relaxed_in": "r²SCAN", "before_relaxation": {"source": "a calculated one from the Open Quantum Materials Database", "space_group": "P-4m2", "cell": {"a": 4.09, "c": 5.78}, "sites": [["Cu", "2g", 0, 0.5, 0.2507], ["Ga", "1a", 0, 0, 0], ["Al", "1b", 0.5, 0.5, 0], ["Al", "1c", 0.5, 0.5, 0.5], ["Al", "1d", 0, 0, 0.5]]}}, "values": {"formation_energy_eV_per_atom": -0.186, "energy_above_hull_meV_per_atom": 3, "cohesive_energy_eV_per_atom": 3.75, "band_gap_eV": 0.0, "states_at_fermi_level_per_eV_per_atom": 0.27, "unenhanced_sommerfeld_coefficient_mJ_per_K2_per_mol_of_atoms": 0.63, "density_g_per_cm3": 4.91, "volume_Å3_per_atom": 15.67, "magnetic_order": "none", "dimensions_of_bonding": 3, "is_polar": false, "nearest_neighbours_Å": {"Cu–Al": 2.48, "Cu–Ga": 2.49}, "neighbours": {"Cu": "6 Al (4 at 2.48 and 2 at 2.49 Å) and 2 Ga at 2.49 Å", "Ga": "4 Cu at 2.49 Å and 6 Al (4 at 2.86 and 2 at 2.87 Å)", "Al1": "4 Cu at 2.49 Å, 4 Ga at 2.86 Å and 2 Al at 2.87 Å", "Al2": "4 Cu at 2.48 Å and 6 Al (4 at 2.86 and 2 at 2.87 Å)", "Al3": "4 Cu at 2.48 Å, 4 Al at 2.86 Å and 2 Ga at 2.87 Å"}, "lowest_mixture_of_other_formulas": [{"formula": "CuAl2", "space_group": "Fm-3m", "share_of_atoms": 0.5, "formation_energy_eV_per_atom": -0.211, "structure_is_from": "the Materials Project"}, {"formula": "CuGaAl", "space_group": "F-43m", "share_of_atoms": 0.5, "formation_energy_eV_per_atom": -0.168, "structure_is_from": "Alexandria"}], "energy_above_that_mixture_meV_per_atom": 3}, "notes_on_the_results": {"notes": ["The relaxed crystal is itself among the listed phases, one from OQMD.", "No lower state came from starting with parallel spins."]}, "run_times": {"relaxation_and_ground_state": ["The learned potential PET-MAD, first guess at the structure, which DFT may not use (6 atoms): 9 s on 4 vCPUs (AMD EPYC).", "r²SCAN single point, 5 runs (6 atoms): from 10 s (96 k-points, spin-polarised) to 21 s (864 k-points) on 4 vCPUs (Intel Xeon), summing to 75 s.", "r²SCAN relaxation (6 atoms, 392 k-points, 5 steps): 17 s on 4 vCPUs (Intel Xeon).", "r²SCAN single point with band energies (6 atoms, 490 k-points, bands at 205 k-points): 22 s on 4 vCPUs (Intel Xeon).", "Together these used 8.2 vCPU-minutes."]}}